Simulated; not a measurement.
{"formula": "Zr2Cr2Ge2C", "space_group": "C2/m", "property": "electric field gradients and quadrupole couplings", "method": {"name": "r²SCAN", "program": "dft", "known_error": "In our tests on 74 crystals, none a known magnet or with a U, 83 quadrupole couplings lay typically 10% from the measured ones, but small ones can be far off, and in four salts with nearly degenerate d orbitals Fe's Mössbauer splittings were mostly 1.6 to 3 times too large."}, "notes": ["The gradients are for atoms at rest. Vzz is the tensor's principal value of largest size. A coupling is the size of eQVzz/h, for the isotope's tabulated quadrupole moment Q (Stone, IAEA, INDC(NDS)-0833, 2021).", "The gradients are those of the magnetic state, whose order, uneven filling of the orbitals or slight distortion can give a site a gradient or an asymmetry that the structure's symmetry forbids. Where it makes a site's atoms differ, the largest is given. An NQR line leaves out the hyperfine field of that order, which would split it.", "The remaining notes are on the crystal's structure and ground state.", "r²SCAN puts the magnetic metals Cr, Fe and Co too low in energy beside many of their compounds, so one that has been made can seem unstable, most of all where that element is among its competing phases.", "r²SCAN can give a metal moments that are too large, or that the real one lacks, and can choose the wrong order."], "caution": "Some of these results are doubtful; see the notes after them.", "values": {"sites": {"Zr": {"Vzz_1e21_V_per_m2": 3.57, "asymmetry": 0.92, "isotope": "91Zr", "quadrupole_coupling_size_MHz": 15.2, "highest_NQR_line_MHz": 4.07}, "Cr": {"Vzz_1e21_V_per_m2": 4.32, "asymmetry": 0.86, "Vzz_axis": "at 74° to its shortest bond (to C)", "isotope": "53Cr", "quadrupole_coupling_size_MHz": 15.7, "highest_NQR_line_MHz": 8.75}, "Ge": {"Vzz_1e21_V_per_m2": 9.23, "asymmetry": 0.36, "isotope": "73Ge", "quadrupole_coupling_size_MHz": 43.7, "highest_NQR_line_MHz": 7.21}, "C": {"Vzz_1e21_V_per_m2": -2.16, "asymmetry": 0.23}}}, "structure": {"cell": {"a": 10.486, "b": 3.656, "c": 6.685, "beta": 123.76}, "sites": [["Zr", "4i", 0.4395, 0, 0.7227], ["Cr", "4i", 0.206, 0, 0.0803], ["Ge", "4i", 0.1433, 0, 0.6558], ["C", "2a", 0, 0, 0]], "relaxed_in": "r²SCAN", "starting_structure": "a calculated one from the Alexandria database"}, "ground_state": {"method": "r²SCAN", "program": "dft", "energy_above_hull_meV_per_atom": 69, "magnetic_order": "antiferromagnetic"}, "notes_on_the_results": {"notes": ["By Löwdin's projections, Cr's d orbitals hold 5.13 electrons, and dxy + dx²−y² − (dxz + dyz)/2 − dz² is +0.05, with z along the axis of Vzz. These counts move charge from anions to cations, so they compare only between sites with like neighbours, and to about 0.03 electron. A positive imbalance makes Vzz more positive, but uneven p orbitals, which aren't counted, often outweigh it.", "At Zr, Ge and C, a coarser mesh of k-points may change the gradient by up to a quarter, or by 0.04 × 10²¹ V/m² where it is small.", "Where the asymmetry is near 1, Vzz's sign and axis say little."]}, "run_times": {"this_property": ["r²SCAN single point with electric field gradients, 2 runs (7 atoms, spin-polarised): 1.9 min (1,728 k-points) and 5.4 min (3,872 k-points) on 16 vCPUs (AMD EPYC).", "r²SCAN single point (7 atoms, 882 k-points, spin-polarised): 86 s on 16 vCPUs (AMD EPYC).", "Together these used 2.4 vCPU-hours."]}}